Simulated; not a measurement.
{"formula": "C14H17F2NO4", "space_group": "P-1", "property": "electric field gradients and quadrupole couplings", "method": {"name": "r²SCAN+rVV10", "program": "dft", "known_error": "In our tests on 74 crystals, 83 quadrupole couplings of various elements lay typically 10% from the measured ones, and within 25% four times in five, though small ones can be far off."}, "notes": ["The gradients are for atoms at rest. Vzz is the tensor's principal value of largest size. A coupling is the size of eQVzz/h, for the isotope's tabulated quadrupole moment Q (Stone, IAEA, INDC(NDS)-0833, 2021). A site's number counts its element's sites in the structure's order.", "Our tests had no ²H, and no ¹⁴N in a molecule. Where water or a CH₃, NH₃ or NH₄ group turns, a measured coupling is an average, and can be far smaller.", "The remaining notes are on the crystal's structure and ground state.", "In a crystal of molecules, the gap in r²SCAN+rVV10 was typically 35 to 45% narrower than by G₀W₀ in our tests."], "caution": "Some of these results are doubtful; see the notes after them.", "values": {"sites": {"C1": {"Vzz_1e21_V_per_m2": -2.01, "asymmetry": 0.9}, "C2": {"Vzz_1e21_V_per_m2": 5.15, "asymmetry": 0.04}, "C3": {"Vzz_1e21_V_per_m2": -2.48, "asymmetry": 0.63}, "C4": {"Vzz_1e21_V_per_m2": 4.43, "asymmetry": 0.53}, "C5": {"Vzz_1e21_V_per_m2": 1.13, "asymmetry": 0.49}, "C6": {"Vzz_1e21_V_per_m2": -4.26, "asymmetry": 0.97}, "C7": {"Vzz_1e21_V_per_m2": 0.48, "asymmetry": 0.58}, "C8": {"Vzz_1e21_V_per_m2": -0.82, "asymmetry": 0.55}, "C9": {"Vzz_1e21_V_per_m2": -4.01, "asymmetry": 0.81}, "C10": {"Vzz_1e21_V_per_m2": -0.5, "asymmetry": 0.92}, "C11": {"Vzz_1e21_V_per_m2": 1.26, "asymmetry": 0.47}, "C12": {"Vzz_1e21_V_per_m2": -0.97, "asymmetry": 0.99}, "C13": {"Vzz_1e21_V_per_m2": 5.33, "asymmetry": 0.24}, "C14": {"Vzz_1e21_V_per_m2": -0.48, "asymmetry": 0.48}, "H1": {"Vzz_1e21_V_per_m2": 2.77, "asymmetry": 0.1, "isotope": "2H", "quadrupole_coupling_size_MHz": 0.191, "highest_NQR_line_MHz": 0.148}, "H2": {"Vzz_1e21_V_per_m2": 2.86, "asymmetry": 0.09, "isotope": "2H", "quadrupole_coupling_size_MHz": 0.197, "highest_NQR_line_MHz": 0.152}, "H3": {"Vzz_1e21_V_per_m2": 2.74, "asymmetry": 0.09, "isotope": "2H", "quadrupole_coupling_size_MHz": 0.189, "highest_NQR_line_MHz": 0.146}, "H4": {"Vzz_1e21_V_per_m2": 2.72, "asymmetry": 0.08, "isotope": "2H", "quadrupole_coupling_size_MHz": 0.188, "highest_NQR_line_MHz": 0.145}, "H5": {"Vzz_1e21_V_per_m2": 2.73, "asymmetry": 0.03, "isotope": "2H", "quadrupole_coupling_size_MHz": 0.189, "highest_NQR_line_MHz": 0.143}, "H6": {"Vzz_1e21_V_per_m2": 2.75, "asymmetry": 0.02, "isotope": "2H", "quadrupole_coupling_size_MHz": 0.19, "highest_NQR_line_MHz": 0.143}, "H7": {"Vzz_1e21_V_per_m2": 2.81, "asymmetry": 0.0, "isotope": "2H", "quadrupole_coupling_size_MHz": 0.194, "highest_NQR_line_MHz": 0.146}, "H8": {"Vzz_1e21_V_per_m2": 2.72, "asymmetry": 0.01, "isotope": "2H", "quadrupole_coupling_size_MHz": 0.188, "highest_NQR_line_MHz": 0.141}, "H9": {"Vzz_1e21_V_per_m2": 2.75, "asymmetry": 0.06, "isotope": "2H", "quadrupole_coupling_size_MHz": 0.19, "highest_NQR_line_MHz": 0.145}, "H10": {"Vzz_1e21_V_per_m2": 2.75, "asymmetry": 0.01, "isotope": "2H", "quadrupole_coupling_size_MHz": 0.19, "highest_NQR_line_MHz": 0.143}, "H11": {"Vzz_1e21_V_per_m2": 2.65, "asymmetry": 0.05, "isotope": "2H", "quadrupole_coupling_size_MHz": 0.183, "highest_NQR_line_MHz": 0.14}, "H12": {"Vzz_1e21_V_per_m2": 2.72, "asymmetry": 0.01, "isotope": "2H", "quadrupole_coupling_size_MHz": 0.188, "highest_NQR_line_MHz": 0.142}, "H13": {"Vzz_1e21_V_per_m2": 2.7, "asymmetry": 0.04, "isotope": "2H", "quadrupole_coupling_size_MHz": 0.186, "highest_NQR_line_MHz": 0.142}, "H14": {"Vzz_1e21_V_per_m2": 2.78, "asymmetry": 0.02, "isotope": "2H", "quadrupole_coupling_size_MHz": 0.192, "highest_NQR_line_MHz": 0.145}, "H15": {"Vzz_1e21_V_per_m2": 2.67, "asymmetry": 0.01, "isotope": "2H", "quadrupole_coupling_size_MHz": 0.184, "highest_NQR_line_MHz": 0.139}, "H16": {"Vzz_1e21_V_per_m2": 2.65, "asymmetry": 0.02, "isotope": "2H", "quadrupole_coupling_size_MHz": 0.183, "highest_NQR_line_MHz": 0.138}, "H17": {"Vzz_1e21_V_per_m2": 2.61, "asymmetry": 0.09, "isotope": "2H", "quadrupole_coupling_size_MHz": 0.18, "highest_NQR_line_MHz": 0.139}, "O1": {"Vzz_1e21_V_per_m2": 16.5, "asymmetry": 0.53, "isotope": "17O", "quadrupole_coupling_size_MHz": 10.2, "highest_NQR_line_MHz": 2.92}, "O2": {"Vzz_1e21_V_per_m2": -13.2, "asymmetry": 0.36, "isotope": "17O", "quadrupole_coupling_size_MHz": 8.2, "highest_NQR_line_MHz": 2.4}, "O3": {"Vzz_1e21_V_per_m2": 16.1, "asymmetry": 0.37, "isotope": "17O", "quadrupole_coupling_size_MHz": 9.99, "highest_NQR_line_MHz": 2.92}, "O4": {"Vzz_1e21_V_per_m2": -14.8, "asymmetry": 0.0, "isotope": "17O", "quadrupole_coupling_size_MHz": 9.16, "highest_NQR_line_MHz": 2.75}, "N": {"Vzz_1e21_V_per_m2": -9.64, "asymmetry": 0.04, "Vzz_axis": "at 86° to its shortest bond (to C)", "isotope": "14N", "quadrupole_coupling_size_MHz": 4.77, "highest_NQR_line_MHz": 3.62}, "F1": {"Vzz_1e21_V_per_m2": 28.0, "asymmetry": 0.12}, "F2": {"Vzz_1e21_V_per_m2": 28.9, "asymmetry": 0.04}}}, "structure": {"cell": {"a": 7.858, "b": 8.498, "c": 10.286, "alpha": 90.5, "beta": 107.16, "gamma": 103.98}, "sites": [["C", "2i", 0.0055, 0.4065, 0.2582], ["C", "2i", 0.0256, 0.1972, 0.1189], ["C", "2i", 0.0399, 0.3816, 0.61], ["C", "2i", 0.1502, 0.2974, 0.5838], ["C", "2i", 0.2981, 0.0545, 0.7499], ["C", "2i", 0.3041, 0.5502, 0.7847], ["C", "2i", 0.3272, 0.8468, 0.2701], ["C", "2i", 0.3528, 0.3328, 0.6517], ["C", "2i", 0.3587, 0.3042, 0.8986], ["C", "2i", 0.3569, 0.9632, 0.6497], ["C", "2i", 0.3868, 0.7549, 0.1702], ["C", "2i", 0.4038, 0.2356, 0.7788], ["C", "2i", 0.4201, 0.5122, 0.7001], ["C", "2i", 0.437, 0.0246, 0.2981], ["H", "2i", 0.0709, 0.9037, 0.9513], ["H", "2i", 0.1062, 0.6444, 0.4416], ["H", "2i", 0.113, 0.1526, 0.2061], ["H", "2i", 0.1116, 0.277, 0.068], ["H", "2i", 0.1497, 0.043, 0.7134], ["H", "2i", 0.1793, 0.837, 0.2275], ["H", "2i", 0.278, 0.8362, 0.6352], ["H", "2i", 0.3273, 0.0003, 0.8474], ["H", "2i", 0.3052, 0.6285, 0.1492], ["H", "2i", 0.3213, 0.0104, 0.5492], ["H", "2i", 0.3535, 0.675, 0.8294], ["H", "2i", 0.344, 0.7882, 0.3659], ["H", "2i", 0.3613, 0.8103, 0.0729], ["H", "2i", 0.3957, 0.0889, 0.3715], ["H", "2i", 0.4199, 0.3076, 0.5776], ["H", "2i", 0.4069, 0.085, 0.2034], ["H", "2i", 0.4349, 0.4533, 0.2399], ["O", "2i", 0.0877, 0.7176, 0.837], ["O", "2i", 0.1715, 0.4477, 0.3077], ["O", "2i", 0.3213, 0.4516, 0.8998], ["O", "2i", 0.3607, 0.2324, 1], ["N", "2i", 0.1134, 0.5179, 0.7059], ["F", "2i", 0.0777, 0.1713, 0.4862], ["F", "2i", 0.3991, 0.6069, 0.5896]], "relaxed_in": "r²SCAN+rVV10", "starting_structure": "a measured one from the Crystallography Open Database"}, "ground_state": {"method": "r²SCAN+rVV10", "program": "dft", "energy_above_hull_meV_per_atom": 232, "magnetic_order": "none"}, "notes_on_the_results": {"notes": ["By Löwdin's projections, N's p orbital along the axis of Vzz holds 1.61 electrons, and the two across it 1.18 each on average. These counts move charge from anions to cations, so they compare only between sites with like neighbours, and to about 0.03 electron. In our tests such counts followed large changes of a gradient, but not always those of about 10%.", "Where the asymmetry is near 1, Vzz's sign and axis say little.", "The remaining notes are on the crystal's structure and ground state.", "Its volume ends 9% smaller than in the measured structure from which it began. The calculation leaves out thermal and zero-point expansion."]}, "run_times": {"this_property": ["r²SCAN+rVV10 single point with electric field gradients (76 atoms, 75 k-points): 64 s on 16 vCPUs (Intel Xeon).", "r²SCAN+rVV10 single point (76 atoms, 75 k-points): 35 s on 16 vCPUs (AMD EPYC).", "Together these used 26 vCPU-minutes."]}}